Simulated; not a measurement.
{"formula": "Ag2ZnSiS4", "space_group": "Pmn2_1", "property": "piezoelectric response", "method": {"name": "r²SCAN, from the Berry phases and stresses of strained cells, the Born charges and the vibrations at Γ, at 0 K", "program": "dft", "known_error": "In our tests of r²SCAN on three crystals like wurtzite, d₃₃ was 2 to 20% from the measured one, and a soft crystal's coefficients, or those whose electrons' and atoms' parts largely cancel, can be much further off."}, "notes": ["The coefficients are the independent ones of one domain, in Voigt's notation, with x along a and y in the plane of a and b. e is for a held strain, and d for a free crystal. Both change sign in the inverted crystal.", "The remaining notes are on the crystal's structure and ground state.", "r²SCAN puts Cu's and Ag's filled d levels too high, so such a compound's gap is typically 0.6 to 1.1 eV too narrow, and can close."], "structure": {"cell": {"a": 7.321, "b": 7.045, "c": 6.444}, "sites": [["Ag", "4b", 0.2395, 0.1662, 0], ["Zn", "2a", 0, 0.3614, 0.4809], ["Si", "2a", 0, 0.6637, 0.9849], ["S", "2a", 0, 0.3909, 0.8452], ["S", "2a", 0, 0.6522, 0.3152], ["S", "4b", 0.2387, 0.8196, 0.8904]], "relaxed_in": "r²SCAN", "starting_structure": "a calculated one from the Open Quantum Materials Database"}, "values": {"largest_longitudinal_e_C_per_m2": 0.33, "largest_longitudinal_d_pC_per_N": 6.7, "largest_shear_d_pC_per_N": 14.6, "size_of_hydrostatic_d_pC_per_N": 0.2, "largest_longitudinal_g_mV_m_per_N": 88.6, "largest_thickness_coupling_k2_percent": 1.1, "largest_shear_thickness_coupling_k2_percent": 4.5, "largest_clamped_film_e31f_C_per_m2": 0.41, "largest_harvesting_figure_GPa": 2.4, "e_C_per_m2": {"e15": -0.14, "e24": -0.22, "e31": -0.1, "e32": -0.21, "e33": 0.33}, "d_pC_per_N": {"d15": -7.3, "d24": -14.6, "d31": -0.5, "d32": -4.9, "d33": 5.2}, "elastic_constants_GPa": {"C11": 96.5, "C12": 48.8, "C13": 36.7, "C22": 99.7, "C23": 58.8, "C33": 122, "C44": 15.4, "C55": 18.5, "C66": 15.9}}, "ground_state": {"method": "r²SCAN", "program": "dft", "energy_above_hull_meV_per_atom": 14, "magnetic_order": "none"}, "notes_on_the_results": {"notes": ["The longitudinal e is largest in size along c, at +0.33 C/m². Of that, −0.61 comes from the electrons with the atoms held, and +0.94 from the atoms' shifts.", "A plate's most nearly longitudinal thickness vibration has a coupling k² of up to 1.1%, with the plate's normal along c. Along it, the static permittivity with the cell held is 8.7, and the stiffness against stretching is 122 GPa. A shear thickness vibration's k² is up to 4.5%, with the normal along b. Its motion is along (x, y, z) = (0.00, 0.00, 1.00), with an e of 0.22 C/m² in size and a stiffness at zero field of 15.4 GPa. The static permittivity along that normal is 7.9.", "In a film that its substrate holds in the plane, the transverse coefficient e₃₁,f, which is the charge on its faces for a stretch in the plane, is up to 0.41 C/m² in size, with the film's normal along (x, y, z) = (0.00, 0.91, 0.42). With that normal, e₃₁,f is +0.41 C/m² for a stretch along (x, y, z) = (0.00, −0.42, 0.91), against +0.05 for one across that. Of the +0.41, −0.65 comes from the electrons with the atoms held, and +1.06 from the atoms' shifts. The harvesting figure e₃₁,f²/ε is up to 2.4 GPa, with the normal along (x, y, z) = (0.00, 0.91, 0.42), where the film's relative permittivity is 8.1.", "In size, the largest longitudinal d is 6.7 pC/N, along (x, y, z) = (0.00, 0.86, 0.51). The largest voltage coefficient g of a plate with electrodes on its faces, which is d over the free crystal's permittivity, both along its normal, is 88.6 mV m/N, along (x, y, z) = (0.00, 0.86, 0.50). The largest shear coefficient of any cut is 14.6 pC/N in size, with the field along b, and the shear in a plane that contains the field. The hydrostatic coefficient, which is the polarisation that an equal pressure on all sides gives, is 0.2 pC/N in size. For a field along the polar axis, in whichever sense gives the larger result, the least of the three principal strain coefficients is −4.9 pC/N.", "The remaining notes are on the crystal's structure and ground state.", "The crystal lies 14 meV per atom above another structure of this formula, one from the Materials Project in space group Pc."]}, "run_times": {"this_property": ["r²SCAN DFPT Γ-point phonons, permittivity and Born charges with their ground state (16 atoms, 48 k-points, 150-point k-mesh for the density and further k-points of its own for the field's response): 2.2 min on 16 vCPUs (AMD EPYC).", "r²SCAN single point with Berry-phase polarisation (16 atoms, 5×5×5 k-mesh): 22 s on 4 vCPUs (AMD EPYC).", "r²SCAN single point with Berry-phase polarisation, 6 runs (16 atoms, 5×5×5 k-mesh): 11 to 15 s each on 16 vCPUs, summing to 81 s.", "Together these used 58 vCPU-minutes."]}}